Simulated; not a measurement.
{"formula": "Tl2CaPaTe4", "space_group": "P2/m", "property": "altermagnetism and spin splitting", "method": {"name": "r²SCAN+rVV10", "program": "dft", "known_error": "Its classing of a given order agreed with a second analysis for all 137 antiferromagnets in our tests, so it is as sure as the calculated order and structure."}, "notes": ["These values belong to the calculated collinear order, which may well not be the real one, and another order would have others.", "The values leave out spin–orbit coupling.", "The remaining notes are on the crystal's structure and ground state.", "Few compounds of Pa have been made, so a missing competing phase is likelier than usual.", "A partly filled 5f shell has several states in r²SCAN, and a calculation can end in one that is up to 0.1 eV per atom above the lowest, with another gap and another ranking of the magnetic orders.", "The moments on protactinium are the spins alone, without the orbital moment, which opposes the spin and is usually as large or larger. The real moments on protactinium, and their order, may be quite different, or they may vanish.", "With spin–orbit coupling a gap in r²SCAN+rVV10 is usually too narrow, so it needn't be nearer the real one than the gap without.", "r²SCAN+rVV10 can choose the wrong magnetic order, or give one to a crystal that really has none."], "caution": "The crystal's structure or ground state is in some doubt; see the notes after the results.", "structure": {"cell": {"a": 7.757, "b": 4.463, "c": 8.484, "beta": 107.36}, "sites": [["Tl", "1a", 0, 0, 0], ["Tl", "1e", 0.5, 0.5, 0], ["Ca", "1f", 0, 0.5, 0.5], ["Pa", "1g", 0.5, 0, 0.5], ["Te", "2m", 0.25, 0, 0.7176], ["Te", "2n", 0.2665, 0.5, 0.2803]], "relaxed_in": "r²SCAN+rVV10", "starting_structure": "a calculated one from the Alexandria database"}, "values": {"is_altermagnet": false, "largest_spin_moment_within_a_sphere_μB": 0.95}, "ground_state": {"method": "r²SCAN+rVV10", "program": "dft", "energy_above_hull_meV_per_atom": 22, "magnetic_order": "antiferromagnetic", "kind_of_order_is_decided_in_this_method": false}, "notes_on_the_results": {"notes": ["In the calculated order, spins are parallel out to 4.46 Å, and opposed in all of the Pa–Pa pairs at 7.76 Å and in none at 8.48 Å. The real crystal's pattern can be another.", "It isn't an altermagnet, since a translation takes one spin's atoms to the other's, which makes the two spins' bands the same at every k-point. None of the orders that were searched is one.", "The remaining notes are on the crystal's structure and ground state.", "The magnetic order is undecided, since the lowest states are too close to rank with confidence.", "In r²SCAN+rVV10, a gap as narrow as this crystal's is often half the real one, or less."]}}